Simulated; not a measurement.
{"material": "amorphous Zr₅₁Si₂₈Ti₁₆P₅", "nominal_atomic_percent": {"P": 5.0, "Si": 28.0, "Ti": 16.0, "Zr": 51.0}, "how_its_cells_were_made": "The learned potential PET-MAD-S 1.6 cooled 6 melts of about 100 atoms (starting temperature 2500 to 2900 K) at 27 to 32 K/ps, with its pressure corrected to DFT's, to 45% of their starting temperature, and then to 300 K in a few ps. VASP, in r²SCAN at one k-point, without spin, then relaxed each glass's atoms and volume at 0 K. So fast a quench leaves more disorder than a real glass has, and the composition may really crystallise or unmix.", "cell": "Number 4 of 6. One cell's values scatter about the glass's.", "atoms_in_the_cell": {"P": 6, "Si": 28, "Ti": 16, "Zr": 51}, "structure": {"method": "A learned potential's quench, relaxed in r²SCAN by VASP.", "cubic_cell_side_angstrom": 12.426, "positions_angstrom": {"P": [[9.57, 3.66, 9.62], [9.74, 9.23, 9.68], [5.51, 2.76, 6.12], [4.11, 0.16, 10.51], [2.14, 2.79, 9.17], [2.56, 12.38, 2.98]], "Si": [[6.67, 4.85, 10.34], [3.94, 3.29, 12.13], [0.32, 0.85, 0.26], [1.22, 10.02, 10.96], [10.89, 0.49, 9.69], [11.66, 2.38, 6.31], [1.52, 8.57, 2.77], [6.5, 9.6, 0.41], [7.95, 0.3, 3.89], [8.68, 4.65, 5.37], [7.28, 1.28, 8.72], [0.29, 10.76, 6.09], [5.53, 1.92, 1.26], [1.04, 6.24, 11.69], [11.76, 6.89, 3.15], [5.38, 9.2, 3.9], [5.9, 5.37, 3.23], [3.2, 6.24, 7.52], [10.41, 10.1, 1.67], [4.39, 11.97, 6.4], [5.34, 8.92, 9.14], [9.05, 9.13, 5.1], [8.55, 11.44, 0.38], [12.2, 6.05, 6.59], [8.43, 6.23, 7.17], [1.99, 4.18, 4.13], [8.32, 6.22, 0.51], [10.11, 3.0, 1.94]], "Ti": [[7.55, 10.24, 10.58], [10.43, 4.55, 7.43], [6.57, 7.53, 1.9], [2.23, 8.36, 0.29], [10.14, 6.78, 5.16], [8.64, 3.8, 12.0], [9.58, 1.75, 7.77], [5.91, 6.47, 8.24], [10.88, 2.3, 11.78], [7.0, 0.85, 6.28], [8.48, 4.99, 2.77], [5.99, 12.08, 0.07], [11.34, 5.0, 10.7], [8.56, 0.8, 10.93], [9.37, 7.68, 2.61], [7.99, 1.46, 1.34]], "Zr": [[11.96, 7.96, 10.21], [5.25, 12.41, 3.25], [4.48, 8.49, 6.53], [3.35, 1.75, 4.89], [0.97, 5.53, 9.0], [4.08, 4.53, 9.62], [3.19, 0.78, 0.55], [6.16, 7.41, 11.24], [10.92, 5.35, 0.94], [7.02, 7.2, 4.94], [9.58, 2.25, 4.58], [4.14, 10.13, 1.77], [1.62, 6.77, 4.93], [7.7, 8.73, 7.8], [10.55, 0.26, 2.2], [7.83, 10.26, 2.77], [4.45, 4.95, 5.55], [2.7, 10.37, 4.7], [2.92, 7.78, 9.77], [1.32, 3.46, 11.78], [7.25, 3.8, 7.84], [2.97, 10.68, 8.5], [1.59, 3.76, 6.69], [0.26, 0.49, 4.48], [9.98, 11.76, 5.69], [0.61, 2.48, 2.31], [1.4, 5.71, 1.89], [0.86, 10.98, 1.57], [1.46, 0.63, 7.19], [10.74, 8.25, 7.36], [8.91, 11.46, 8.39], [6.76, 10.63, 5.67], [11.98, 8.17, 0.78], [6.57, 2.86, 3.79], [3.9, 7.12, 3.09], [5.99, 2.09, 10.91], [11.0, 11.05, 11.55], [4.32, 1.71, 8.17], [8.89, 6.4, 9.84], [4.11, 10.08, 11.32], [1.4, 0.35, 10.31], [11.63, 4.43, 4.27], [6.21, 4.53, 0.67], [11.6, 9.49, 4.04], [12.12, 10.69, 8.7], [3.81, 3.69, 2.34], [1.32, 8.43, 7.2], [3.71, 6.02, 12.39], [12.05, 2.75, 9.03], [5.86, 11.52, 8.76], [9.08, 8.62, 12.25]]}}, "density": {"method": "The volume that VASP's r²SCAN gave after the learned potential's quench.", "known_error": "Against 31 measured amorphous metals it was 3% high on average, and its root-mean-square error in a change was 9%.", "g_per_cm3": 5.53}, "resistivity": {"method": "Calculated by the Kubo–Greenwood formula, in r²SCAN without spin, by our plane-wave PAW DFT code, at 500 eV on a shifted 3×3×3 mesh. The formula's delta function is broadened to a half-width of 0.1 eV at 1/e of its height. The conductivity is averaged over the axes. The structure is VASP's relaxed one, with no thermal motion, so the temperature enters only by the Fermi function. Spin–orbit coupling, localisation beyond the cell, and a real sample's impurities, voids and surfaces are left out.", "known_error": "It narrowly missed our bar on 93 measured amorphous metals with under 40% of Mn, Fe and Co. It was about 10% low on average, and the root-mean-square error of the logarithm was 26% (32% among films), against 53% for one constant. By a split made afterwards, the 71 that are based on transition metals give 21% against 28%, with 83% of clearly different pairs in the right order, where our bar is 85%. All ten that measure over 300 µΩ cm came out at 0.4 to 0.7 of that. Only one of the 93 held nitrogen, and none was a boride or phosphide of an early transition metal.", "at_300_k_microohm_cm": 202.0, "at_other_broadenings_microohm_cm": {"0.05 eV": 205.0, "0.2 eV": 194.0, "0.4 eV": 191.0}, "notes_on_the_results": {"cautions": ["The ten checked alloys that were calculated at over 200 µΩ cm came out at 0.5 to 1.4 of their measured values, and mostly too low."]}}, "density_of_states": {"method": "Our sums over the same levels, in r²SCAN without spin, by our plane-wave PAW DFT code, each broadened by exp(−x²/s²) with s = 0.15 eV, and counting both spins.", "known_error": "It wasn't checked against measurements. A measured Sommerfeld coefficient is larger than the bare one, by the electrons' coupling to vibrations and spins.", "at_the_fermi_level_per_ev_and_atom": 0.8}, "run_times": ["r²SCAN ground state and Kubo–Greenwood sums in our DFT code (101 atoms): 244 s on 16 vCPUs (AMD EPYC)."]}